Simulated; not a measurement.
{"material": "amorphous Ge₂₇Sb₂₂Te₅₁", "family": "selector and phase-change alloys", "design": {"base": "Te", "second": "Sb", "second_percent": 22, "third": "Ge", "third_percent": 27, "fourth": null, "fourth_percent": 0}, "nominal_atomic_percent": {"Ge": 27.0, "Sb": 22.0, "Te": 51.0}, "method": "A learned potential (a NEP) cooled 6 melts of about 100 atoms (starting temperature 1200 K) at 0.7 to 2.1 K/ps, under 0.3 GPa, and another, PET-MAD, annealed them. r²SCAN+rVV10 then relaxed each glass's atoms and volume at 0 K. The melts were cooled under a load, which was chosen to bring six trial glasses near their measured densities. So fast a quench leaves more disorder than a real glass has, and the composition may really crystallise or unmix. The cells were relaxed in r²SCAN+rVV10 at one k-point, without spin, first by VASP and then more tightly by our DFT code, which moved a cell's atoms by up to 1.46 Å. The density, the neighbours, the spectrum and HSE06's levels are our DFT code's, of the cells as it left them. The moduli, the formation energy and any dielectric constant are VASP's, of the cells as VASP had left them. A cell counts as relaxed if no force is over 0.15 eV/Å. A learned potential proposes how the ions follow a strain or a field, and directions in which it slides are pinned. That can leave one cell's modulus a fifth too high. The moduli are Voigt's averages, an upper bound. Neighbours are counted within 0.4 Å of the sum of their covalent radii but not across four-membered rings, and their means are over the atoms. The mean bond length averages each kind of bond's median. The formation energy is from the elements' crystals and molecules, whose runs had their own cutoff and k-meshes, with no correction. The electrons' responses are plain r²SCAN's. The spectrum is our DFT code's, of independent electrons on a 2×2×2 mesh, with the empty bands raised by HSE06's shift. Tauc's line is fitted where α is 100,000 to 400,000 per cm. The index is at 1550 nm, from that spectrum alone. The index leaves out the defects' absorption, below the Tauc gap or under 0.25 eV in r²SCAN. A nearly gapless cell's index can be a fifth from the others'. The gap between a cell's HSE06 levels is left out where its gap at Γ in r²SCAN+rVV10 is under 0.25 eV, as such a cell may have a lower state with spin. In plain r²SCAN the mean gap of the cells whose HSE06 gaps are given is 0.47 eV at Γ, but 0.29 eV on the spectrum's mesh, so a gap at Γ can overstate a cell's band gap.", "check_against_measurements": {"summary": "Against measurements on chalcogenide films and glasses, this method's mean error, and its root-mean-square error in a change, were: density 3% low and 4% (32 cases, and 1 with no value); Young's modulus 14% low and 20% (32 cases); index 7% high and 11% (18 cases); dielectric constant κ 4% high and 24% (8 cases, and 2 with no value); Tauc gap 22% low and 29% (27 cases). Over amorphous materials of all sorts, they were 1% high and 2% for 50 bond lengths, and 1% high and 13% for 53 coordination numbers. Between like materials the Tauc gap did no better than predicting no change. There were too few cases to judge dielectric constant κ. No formation energy or thermal conductivity was compared. The check didn't have our DFT code's relaxation, spectra and levels, so the errors with those are untested.", "properties": {"density": {"bar": "met", "least_change_taken_as_resolved": "10%"}, "Young's modulus": {"bar": "missed, with an error in a change of 20%, against a bar of 13% and 44% for predicting no change", "least_change_taken_as_resolved": "22%"}, "refractive index": {"bar": "missed, with an error in a change of 11%, against a bar of 3.5% and 22% for predicting no change", "least_change_taken_as_resolved": "13%"}, "mean bond length": {"bar": "missed, with an error in a change of 2.7% among films, against a bar of 2% and 22% for predicting no change", "least_change_taken_as_resolved": "4%"}, "mean coordination number": {"bar": "missed, with an error in a change of 13% (15% among films), against a bar of 10% and 69% for predicting no change", "least_change_taken_as_resolved": "17%"}}, "failed": {"Tauc gap, between like materials": "an error in a change of 29%, against a bar of 9% and 24% for predicting no change"}}, "density_g_per_cm3": {"mean": 5.698, "standard_error": 0.044, "cells": 6}, "youngs_modulus_gpa": null, "refractive_index": {"mean": 4.94, "standard_error": 0.149, "cells": 6}, "tauc_gap_ev": {"mean": 0.539, "standard_error": 0.059, "cells": 6}, "mean_coordination": {"mean": 2.87, "standard_error": 0.018, "cells": 6}, "mean_bond_length_angstrom": {"mean": 2.783, "standard_error": 0.006, "cells": 6}, "formation_energy_ev_per_atom": {"mean": 0.048, "standard_error": 0.003, "cells": 6}, "reuss_lower_bound_on_youngs_modulus_gpa": null, "neighbours": {"Ge": {"Ge": {"number": 0.494, "median_distance_angstrom": 2.572}, "Sb": {"number": 0.284, "median_distance_angstrom": 2.736}, "Te": {"number": 2.704, "median_distance_angstrom": 2.724}}, "Sb": {"Ge": {"number": 0.348, "median_distance_angstrom": 2.736}, "Sb": {"number": 0.727, "median_distance_angstrom": 2.916}, "Te": {"number": 2.144, "median_distance_angstrom": 2.888}}, "Te": {"Ge": {"number": 1.431, "median_distance_angstrom": 2.724}, "Sb": {"number": 0.925, "median_distance_angstrom": 2.888}, "Te": {"number": 0.039, "median_distance_angstrom": 2.813}}}, "spectrum": {"note": "Near and below the gap it includes the defect states that so fast a quench leaves. There one cell's transition can dominate, and so coarse a mesh can exaggerate it. Points that those lowest transitions dominate are left out.", "photon_energy_ev": [1.0, 1.5, 2.0, 2.5, 3.0, 3.5], "epsilon_2": [9.013, 15.802, 19.594, 20.312, 19.277, 16.721]}, "each_cells_hse06_gap_between_levels_at_gamma_ev": [0.904, 0.52, 0.632, null, 0.797, 0.497], "hse06_shift_of_the_spectrum_ev": 0.243, "each_cells_refractive_index": [4.596, 4.978, 5.057, 5.38, 5.195, 4.406], "notes_on_the_results": {"why_null": "Values of youngs_modulus_gpa and reuss_lower_bound_on_youngs_modulus_gpa that aren't known to be sound are left out.", "remarks": ["3 of the 6 melts showed Bragg peaks at first, and ended amorphous only when cooled again, faster.", "Cell 2 gave no response to a field. As VASP had left it, its gap in r²SCAN is under 0.25 eV, which is too narrow for a finite field.", "Cell 2 gave no elastic constants. The learned potential, which proposes the ions' moves, kept sliding into other minima.", "Cell 3 gave no response to a field. The electrons didn't reach self-consistency.", "Cell 4 gave no response to a field. As VASP had left it, its gap in r²SCAN is under 0.25 eV, which is too narrow for a finite field.", "HSE06's highest filled and lowest empty levels at Γ may be a defect's.", "HSE06's shift is how much further apart it puts the six levels on each side of the gap, on average, than r²SCAN does.", "Tauc's line is fitted to the cells' mean r²SCAN spectrum of independent electrons, raised by HSE06's shift, where α is 100,000 to 400,000 cm⁻¹.", "The cells that have a spectrum have a mean density of 5.698 g/cm³.", "These cells' mean spectrum absorbs at the index's wavelength (α is about 60,000 cm⁻¹), so that figure is the real part."]}, "run_times": ["melt and quench on a learned NEP in LAMMPS, and an anneal on PET-MAD-S 1.6, 6 runs (100 atoms): 1,056 to 1,284 s each on 4 vCPUs (AMD EPYC).", "r²SCAN+rVV10 relaxation in our DFT code, 6 runs (100 atoms): 86 to 478 s each on 8 vCPUs (Intel Xeon).", "r²SCAN optical spectrum and HSE06 levels in our DFT code, 6 runs (100 atoms): 162 to 321 s each on 16 vCPUs (AMD EPYC, Intel Xeon)."]}